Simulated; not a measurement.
{"formula": "Zr3Ni4Al2", "space_group": "C2/m", "property": "Bader charges", "method": {"name": "r²SCAN, with Bader's analysis of the density", "program": "our DFT code", "known_error": "In our tests on over 100 crystals, our DFT code's and VASP's mean charges of an element differed by 0.01 e in the median, and by about 0.3 e at most, in perchlorates, where our DFT code's match a calculation with all the electrons."}, "notes": ["Sites are numbered by element in the order of the structure's list, and are given only where an element's atoms differ by 0.05 e or more.", "A Bader charge is not an oxidation state: in a salt it's usually smaller, and in an alloy it also counts how the atoms share the space.", "Our own script averages the atoms' charges, and gives any maximum of the density on a bond between two like atoms of a non-metal or metalloid to those atoms.", "Electrons between the atoms, as in an electride, count as an atom's unless the density has a maximum there."], "values": {"mean_charges_e": {"Zr": 1.45, "Ni": -1.78, "Al": 1.38}, "charges_of_unlike_sites_e": {"Zr1": 1.6, "Zr2": 1.38}, "mean_basin_volumes_Å3": {"Zr": 14.9, "Ni": 19.3, "Al": 9.2}}, "structure": {"cell": {"a": 8.903, "b": 4.033, "c": 7.848, "beta": 94.57}, "sites": [["Zr", "2a", 0, 0, 0], ["Zr", "4i", 0.3709, 0, 0.6109], ["Ni", "4i", 0.0814, 0, 0.632], ["Ni", "4i", 0.2842, 0, 0.9106], ["Al", "4i", 0.3248, 0, 0.2147]], "relaxed_in": "r²SCAN", "starting_structure": "a calculated one from the Alexandria database"}, "ground_state": {"method": "r²SCAN", "program": "our DFT code", "energy_above_hull_meV_per_atom": 88, "magnetic_order": "none"}, "run_times": {"this_property": ["Our DFT code, r²SCAN single point with Bader charges (9 atoms, 675 k-points): 24 s on 16 vCPUs (Intel Xeon)."]}}